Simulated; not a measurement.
{"formula": "CaFePN", "space_group": "P4/nmm", "property": "magnetic moments under pressure", "method": {"name": "r²SCAN, from cells of slightly less and more volume with the shape and atoms relaxed, at 0 K", "program": "dft", "known_error": "In our tests of r²SCAN on three strongly magnetic metals, the net moment's fall with pressure was within 12% of the measured one in two of them, but three times too small in YFe₂, and in 29 crystals whose d ln m/d ln V was 1 or more, another meta-GGA found no magnetic order in half, and typically differed by a factor of two in the rest."}, "notes": ["The remaining notes are on the crystal's structure and ground state.", "In square sheets of Fe in tetrahedra, r²SCAN gives moments that are too large, and often a gap. Real crystals with such sheets are mostly metals, with smaller moments or, as in FeSe and LiFeAs, no magnetic order.", "r²SCAN can give a metal moments that are too large, or that the real one lacks, and can choose the wrong order."], "caution": "The crystal's structure or ground state is in some doubt; see the notes after the results.", "structure": {"origin_choice": 2, "cell": {"a": 3.599, "c": 8.303}, "sites": [["Ca", "2c", 0.25, 0.25, 0.3544], ["Fe", "2a", 0.75, 0.25, 0], ["P", "2c", 0.25, 0.25, 0.8393], ["N", "2c", 0.25, 0.25, 0.6414]], "relaxed_in": "r²SCAN", "starting_structure": "a guess, made by putting other elements into another crystal's structure, and relaxing or resizing it with learned potentials"}, "values": {"log_moment_slope_with_log_volume": 1.01, "hydrostatic_bulk_modulus_GPa": 138}, "ground_state": {"method": "r²SCAN", "program": "dft", "energy_above_hull_meV_per_atom": 0, "magnetic_order": "ferromagnetic", "kind_of_order_is_decided_in_this_method": false}, "notes_on_the_results": {"notes": ["With 2% less and more volume (steps of 0.02 in ln V), and the shape and atoms relaxed, in the same magnetic order, the pressure changes by +2.89 and −2.62 GPa, which is a bulk modulus of 138 GPa. Each 1% of volume changes a by 0.34% and c by 0.31%.", "The integral of the spin density's size, which is 0.46 μB per atom, changes by −1.67% when squeezed and by +2.39% when stretched, so d ln m/d ln V is 1.01. The net moment changes by −0.006 and +0.015 μB per formula unit.", "The remaining notes are on the crystal's structure and ground state.", "The magnetic order is undecided, since the lowest states are too close to rank with confidence."]}, "run_times": {"this_property": ["r²SCAN relaxation in a fixed cell, 5 runs (8 atoms, 784 k-points, spin-polarised): from 11 s (1 step) to 19 s (4 steps) on 16 vCPUs (AMD EPYC), summing to 77 s."]}}